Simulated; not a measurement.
{"formula": "Hf2Co3Zn2", "space_group": "C2/m", "property": "magnetic ground state among collinear orders", "method": {"name": "r²SCAN", "program": "dft", "known_error": "On metals of V to Ni other than oxides and halides in our tests, it told rightly whether a magnet has a net moment or is an antiferromagnet in 82 of 96, made strong magnets' net moments 14% too large on average, and gave moments to 13 of 22 that have no magnetic order. Its competing phases and elements may have used any of our builds. Put on one zero, their energies agreed within 0.13 meV per atom in nine of ten, but about one magnetic run in fifty ended in another state."}, "notes": ["The moments are spins alone, and a site's is that within a sphere whose radius is about 0.4 of its atom's shortest bond.", "A label such as Co1 counts that element's sites, in the structure's order.", "The values with spin–orbit coupling rest on a further run, with no atom moved and the spins started along c. All the others leave it out.", "The polarisation is averaged over about 0.1 eV.", "Moments that are too large can reverse the polarisation's sign, as they do in iron.", "r²SCAN puts the magnetic metals Cr, Fe and Co too low in energy beside many of their compounds, so one that has been made can seem unstable, most of all where that element is among its competing phases.", "In our tests r²SCAN made most magnetic metals' net moments too large, a few by over half. A weak moment can be several times too large, and even a large one may not be real."], "caution": "Some of these results are doubtful; see the notes after them.", "structure": {"cell": {"a": 7.494, "b": 4.353, "c": 6.798, "beta": 114.37}, "sites": [["Hf", "4i", 0.2759, 0, 0.8455], ["Co", "2a", 0, 0, 0], ["Co", "4i", 0.4446, 0, 0.3015], ["Zn", "4i", 0.1467, 0, 0.401]], "relaxed_in": "r²SCAN", "starting_structure": "a calculated one from the Alexandria database"}, "values": {"magnetic_order": "ferromagnetic", "kind_of_order_is_decided_in_this_method": true, "net_moment_μB_per_formula_unit": 3.11, "magnetisation_T": 0.36, "site_moments_μB": {"Hf": -0.18, "Co1": 1.35, "Co2": 1.39}, "spin_polarisation_at_fermi_level_percent": 42, "with_spin_orbit": {"sizes_of_spin_moments_μB": {"Hf": 0.17, "Co": 1.37}, "net_spin_moment_μB_per_formula_unit": 3.09}, "without_it_on_the_same_k_points": {"sizes_of_spin_moments_μB": {"Hf": 0.18, "Co": 1.37}, "net_spin_moment_μB_per_formula_unit": 3.08}, "list_of_orders": [{"order": "parallel spins", "energy_meV_per_magnetic_atom": 0}, {"order": "spins opposed in all of the Co2–Co2 pairs at 2.47 Å, none of the Co1–Co2 pairs at 3.11 Å and none at 3.13 Å", "energy_meV_per_magnetic_atom": 25}, {"order": "spins opposed in none of the Co2–Co2 pairs at 2.47 Å, all of the Co1–Co2 pairs at 3.11 Å and none at 3.13 Å", "energy_meV_per_magnetic_atom": 30}]}, "ground_state": {"method": "r²SCAN", "program": "dft", "energy_above_hull_meV_per_atom": 28}, "notes_on_the_results": {"notes": ["By their coarse meshes of k-points, the list's energies can be several meV off.", "This is the lowest state found from 20 collinear starts. The list's distances and energies, per Co, are from rougher runs with fewer k-points, on the structure relaxed from parallel spins. With the two compared states relaxed and with the full k-points, the best other state lies 18.4 meV per Co higher. The list leaves out further states, from +35 up.", "The best other state, which lay at +25 meV per Co in the rougher runs, has relaxed into a structure that differs from the ground state's by a strain of up to 2.9% and shifts of up to 0.10 Å. A start with parallel spins that is relaxed from there reaches no clearly lower form.", "It isn't a half-metal: the minority spin has a gap of 0.36 eV, but the Fermi level lies 0.19 eV below it."]}}